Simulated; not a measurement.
{"formula": "ZnSeO4", "space_group": "Pnma", "property": "effective masses", "method": {"name": "r²SCAN without spin–orbit coupling or phonons, as the bare bands' conductivity masses, averaged over each edge's carriers at 300 K", "program": "The DFT code and BoltzTraP2 26.3.1", "known_error": "In our tests against HSE06 with spin–orbit coupling, r²SCAN's mean masses were 8% off for the electrons of 12 semiconductors and 13% off for the holes of nine, which were mostly too light."}, "notes": ["A carrier's mass is the harmonic mean over directions.", "The distance to the next band is the least at one k-point, among the states within 0.1 eV of the edge.", "Coordinates of k are in the reciprocal axes of the conventional cell.", "The remaining notes are on the crystal's structure and ground state.", "The gap in r²SCAN is typically 20 to 30% too narrow, by our tests."], "caution": "Some of these results are doubtful; see the notes after them.", "values": {"electron_mass_mₑ": 0.44, "electron_masses_by_direction_mₑ": {"along a": 0.38, "along c": 0.44, "along b": 0.5}, "electron_density_of_states_mass_mₑ": 0.43, "effective_density_of_conduction_states_at_300_K_per_cm3": 7.1e+18, "conduction_bottom_at": "Γ", "distance_to_the_next_conduction_band_eV": 1.68, "hole_mass_mₑ": 2.8, "hole_masses_by_direction_mₑ": {"along a": 2.4, "along c": 2.9, "along b": 3.5}, "hole_density_of_states_mass_mₑ": 4.7, "effective_density_of_valence_states_at_300_K_per_cm3": 2.5e+20, "valence_top_at": "Γ", "distance_to_the_next_valence_band_eV": 0.0}, "structure": {"cell": {"a": 9.038, "b": 6.732, "c": 4.917}, "sites": [["Zn", "4a", 0, 0, 0], ["Se", "4c", 0.1803, 0.25, 0.4703], ["O", "4c", 0.1233, 0.25, 0.7899], ["O", "4c", 0.3646, 0.25, 0.4358], ["O", "8d", 0.1246, 0.045, 0.3241]], "relaxed_in": "r²SCAN", "starting_structure": "a calculated one from the Materials Project"}, "ground_state": {"method": "r²SCAN", "program": "dft", "energy_above_hull_meV_per_atom": 0, "magnetic_order": "none"}, "notes_on_the_results": {"notes": ["HSE06 puts the valence top at zone-boundary point k = (0, 0, 0.5), so the holes' masses may differ from these."]}, "run_times": {"this_property": ["r²SCAN single point with band energies, 6 runs (24 atoms, 36 k-points): from 10 s (bands at 42 k-points) to 34 s (bands at 320 k-points) on 16 vCPUs (AMD EPYC), summing to 2.0 min.", "BoltzTraP2, band interpolation and Boltzmann transport (24 atoms, 7 bands, 540 irreducible k-points): 13 s on 4 vCPUs (Intel Xeon).", "Together these used 33 vCPU-minutes."]}}